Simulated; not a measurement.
{"formula": "TaNbB", "space_group": "Cmcm", "property": "electric field gradients and quadrupole couplings", "method": {"name": "r²SCAN", "program": "dft", "known_error": "In our tests on 74 crystals, 83 quadrupole couplings of various elements lay typically 10% from the measured ones, and within 25% four times in five, though small ones can be far off."}, "notes": ["The gradients are for atoms at rest. Vzz is the tensor's principal value of largest size. A coupling is the size of eQVzz/h, for the isotope's tabulated quadrupole moment Q (Stone, IAEA, INDC(NDS)-0833, 2021).", "Spin–orbit coupling is left out, which can move the gradients at and beside Ta. In our tests it moved some heavy elements' by next to nothing, and Bi's in Bi₂Se₃ by over half."], "caution": "Some of these results are doubtful; see the notes after them.", "structure": {"cell": {"a": 3.302, "b": 15.577, "c": 3.191}, "sites": [["Ta", "4c", 0, 0.1972, 0.25], ["Nb", "4c", 0, 0.4173, 0.25], ["B", "4c", 0, 0.0325, 0.25]], "relaxed_in": "r²SCAN", "starting_structure": "a calculated one from the Open Quantum Materials Database"}, "values": {"sites": {"Ta": {"Vzz_1e21_V_per_m2": -5.19, "asymmetry": 0.16, "isotope": "181Ta", "quadrupole_coupling_size_MHz": 398, "highest_NQR_line_MHz": 85.1}, "Nb": {"Vzz_1e21_V_per_m2": 2.85, "asymmetry": 0.01, "isotope": "93Nb", "quadrupole_coupling_size_MHz": 22.1, "highest_NQR_line_MHz": 3.68}, "B": {"Vzz_1e21_V_per_m2": 0.3, "asymmetry": 0.5, "Vzz_axis": "along c", "isotope": "11B", "quadrupole_coupling_size_MHz": 0.291, "highest_NQR_line_MHz": 0.151}}}, "ground_state": {"method": "r²SCAN", "program": "dft", "energy_above_hull_meV_per_atom": 34, "magnetic_order": "none"}, "notes_on_the_results": {"notes": ["By Löwdin's projections, B's p orbital along the axis of Vzz holds 0.81 electrons, and the two across it 0.91 each on average. These counts move charge from anions to cations, so they compare only between sites with like neighbours, and to about 0.03 electron. In our tests an imbalance of under 0.2 electron followed the gradient poorly.", "At Ta and Nb, a coarser mesh of k-points may change the gradient by up to a quarter, or by 0.04 × 10²¹ V/m² where it is small."]}, "run_times": {"this_property": ["r²SCAN single point with electric field gradients (6 atoms, 4,864 k-points): 13 s on 16 vCPUs (AMD EPYC).", "r²SCAN single point with electric field gradients (6 atoms, 2,340 k-points): 17 s on 4 vCPUs (AMD EPYC).", "r²SCAN single point (6 atoms, 1,024 k-points): 16 s on 4 vCPUs (AMD EPYC).", "Together these used 5.7 vCPU-minutes."]}}